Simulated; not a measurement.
{"series": "Gases splitting across Si–O in amorphous Y₂Si₂O₇", "what_changes": "the gas", "about": "These values are gathered from the members' own records, and the series may have further members that aren't given here. A pair of members is compared in the methods that have both. The methods disagree on it if two put it in opposite orders, each by more than any stated margin, and it's otherwise too close to tell if one is within that margin. Signs are counted likewise. A percentage is null where the mean size is within the margin. Agreement between methods doesn't show that they're right.", "quantities": [{"quantity": "the lowest top over the free gas, in eV", "methods_and_checks": ["Plane-wave PAW DFT in VASP 6.6.1, at Γ, in periodic amorphous cells with no surface, which a learned potential quenched or annealed and DFT relaxed. The learned potential PET-MAD searched the bonds, and r²SCAN+rVV10 repeated a few. The other methods are single points at its structures. A molecule H–Y splits across a bond M–X, to give M–Y and X–H. It reacts, with no second one to help it, and energies have no zero-point term. A top is a path's highest saddle, and its barrier counts from the lowest minimum found before it, inside the film. A lowest value is among the few bonds that DFT repeated, and a typical one is a mean over about three near the potential's median. Energies over the free gas include the strain of making room in a cell of fixed volume, which a surface would spare, and which can outweigh the bonds' own energies in a dense film or for a large molecule. At a metal, Y usually ends among several cations, of which M is only one and needn't be the nearest, so a film's different bonds can give much the same products. In a silicate X may have no second Si, so that the reaction there cuts no bridge between two Si. These reactions missed our thin check against measurements: the lowest energies of reaction were about 1.1 eV (530%) too low, the measured ones lay between our lowest and typical ones, and one of three orders was wrong. In small molecules all four functionals put such tops about 0.2 eV (15%) under CCSD(T)'s, so their agreement doesn't bound the error. A typical value is also unsure by about 0.2 eV (11 to 27%), from the choice of bonds. In films with a metal, a harder search moved values by up to 0.4 eV (about half their size), and a large molecule's typical ones by far more."], "members": [{"member": "NH₃", "note": "M and X stay bonded.", "r²SCAN+rVV10": 0.35, "r²SCAN": 0.69, "rev-vdW-DF2": 0.45, "PBE0-D3(BJ)": 0.35}, {"member": "H₂O", "note": "Of the 6 bonds studied, the molecule splits at another bond first at 1. M and X stay bonded. With the gas taken from the path's start, the film relaxes to a form 0.38 eV over its first, so energies over the bare film may be too high by as much, and the barrier off by as much. The path's own end is only 0.14 eV under its top, so the way on to the products' lowest form may pass higher.", "r²SCAN+rVV10": -0.06, "r²SCAN": 0.17, "rev-vdW-DF2": 0.06, "PBE0-D3(BJ)": -0.1}, {"member": "HF", "note": "Of the 7 bonds studied, the molecule splits at another bond first at 3 and falls apart with no barrier once it's put there at 1. The lowest start with no barrier lies about 0.9 eV over the free gas, in r²SCAN+rVV10. By the potential, the molecule splits at another bond first at 6 of 24 random bonds, so it may have easier ways to react. M and X stay bonded.", "r²SCAN+rVV10": -0.04, "r²SCAN": 0.15, "rev-vdW-DF2": 0.17, "PBE0-D3(BJ)": 0.1}], "agreement": {"margin": 0.1, "all methods": {"on_each_member's_sign": {"agree": 1, "disagree": 0, "too_close_to_tell": 2}, "on_each_pair's_order": {"agree": 2, "disagree": 0, "too_close_to_tell": 1}}, "r²SCAN against r²SCAN+rVV10": {"on_each_member's_sign": {"agree": 1, "disagree": 0, "too_close_to_tell": 2}, "on_each_pair's_order": {"agree": 2, "disagree": 0, "too_close_to_tell": 1}, "mean_difference": 0.253, "mean_absolute_difference_as_percent_of_the_mean_size": 168.9, "mean_absolute_difference_in_changes_between_members_as_percent_of_their_mean_size": 36.6}, "rev-vdW-DF2 against r²SCAN+rVV10": {"on_each_member's_sign": {"agree": 1, "disagree": 0, "too_close_to_tell": 2}, "on_each_pair's_order": {"agree": 2, "disagree": 0, "too_close_to_tell": 1}, "mean_difference": 0.143, "mean_absolute_difference_as_percent_of_the_mean_size": 95.6, "mean_absolute_difference_in_changes_between_members_as_percent_of_their_mean_size": 26.8}, "PBE0-D3(BJ) against r²SCAN+rVV10": {"on_each_member's_sign": {"agree": 1, "disagree": 0, "too_close_to_tell": 2}, "on_each_pair's_order": {"agree": 2, "disagree": 0, "too_close_to_tell": 1}, "mean_difference": 0.0333, "mean_absolute_difference_as_percent_of_the_mean_size": 40.0, "mean_absolute_difference_in_changes_between_members_as_percent_of_their_mean_size": 43.9}}}, {"quantity": "the barrier at the bond with the lowest top, in eV", "methods_and_checks": ["Plane-wave PAW DFT in VASP 6.6.1, at Γ, in periodic amorphous cells with no surface, which a learned potential quenched or annealed and DFT relaxed. The learned potential PET-MAD searched the bonds, and r²SCAN+rVV10 repeated a few. The other methods are single points at its structures. A molecule H–Y splits across a bond M–X, to give M–Y and X–H. It reacts, with no second one to help it, and energies have no zero-point term. A top is a path's highest saddle, and its barrier counts from the lowest minimum found before it, inside the film. A lowest value is among the few bonds that DFT repeated, and a typical one is a mean over about three near the potential's median. Energies over the free gas include the strain of making room in a cell of fixed volume, which a surface would spare, and which can outweigh the bonds' own energies in a dense film or for a large molecule. At a metal, Y usually ends among several cations, of which M is only one and needn't be the nearest, so a film's different bonds can give much the same products. In a silicate X may have no second Si, so that the reaction there cuts no bridge between two Si. These reactions missed our thin check against measurements: the lowest energies of reaction were about 1.1 eV (530%) too low, the measured ones lay between our lowest and typical ones, and one of three orders was wrong. In small molecules all four functionals put such tops about 0.2 eV (15%) under CCSD(T)'s, so their agreement doesn't bound the error. A typical value is also unsure by about 0.2 eV (11 to 27%), from the choice of bonds. In films with a metal, a harder search moved values by up to 0.4 eV (about half their size), and a large molecule's typical ones by far more."], "members": [{"member": "NH₃", "note": "M and X stay bonded.", "r²SCAN+rVV10": 1.17, "r²SCAN": 1.19, "rev-vdW-DF2": 1.05, "PBE0-D3(BJ)": 1.15}, {"member": "H₂O", "note": "Of the 6 bonds studied, the molecule splits at another bond first at 1. M and X stay bonded. With the gas taken from the path's start, the film relaxes to a form 0.38 eV over its first, so energies over the bare film may be too high by as much, and the barrier off by as much. The path's own end is only 0.14 eV under its top, so the way on to the products' lowest form may pass higher.", "r²SCAN+rVV10": 1.07, "r²SCAN": 1.05, "rev-vdW-DF2": 0.97, "PBE0-D3(BJ)": 0.94}, {"member": "HF", "note": "Of the 7 bonds studied, the molecule splits at another bond first at 3 and falls apart with no barrier once it's put there at 1. By the potential, the molecule splits at another bond first at 6 of 24 random bonds, so it may have easier ways to react. M and X stay bonded.", "r²SCAN+rVV10": 0.23, "r²SCAN": 0.23, "rev-vdW-DF2": 0.26, "PBE0-D3(BJ)": 0.22}], "agreement": {"margin": 0.1, "all methods": {"on_each_member's_sign": {"agree": 3, "disagree": 0}, "on_each_pair's_order": {"agree": 2, "disagree": 0, "too_close_to_tell": 1}}, "r²SCAN against r²SCAN+rVV10": {"on_each_member's_sign": {"agree": 3, "disagree": 0}, "on_each_pair's_order": {"agree": 2, "disagree": 0, "too_close_to_tell": 1}, "mean_difference": 0.0, "mean_absolute_difference_as_percent_of_the_mean_size": 1.6, "mean_absolute_difference_in_changes_between_members_as_percent_of_their_mean_size": 4.3}, "rev-vdW-DF2 against r²SCAN+rVV10": {"on_each_member's_sign": {"agree": 3, "disagree": 0}, "on_each_pair's_order": {"agree": 2, "disagree": 0, "too_close_to_tell": 1}, "mean_difference": -0.0633, "mean_absolute_difference_as_percent_of_the_mean_size": 10.1, "mean_absolute_difference_in_changes_between_members_as_percent_of_their_mean_size": 16.0}, "PBE0-D3(BJ) against r²SCAN+rVV10": {"on_each_member's_sign": {"agree": 3, "disagree": 0}, "on_each_pair's_order": {"agree": 2, "disagree": 0, "too_close_to_tell": 1}, "mean_difference": -0.0533, "mean_absolute_difference_as_percent_of_the_mean_size": 6.5, "mean_absolute_difference_in_changes_between_members_as_percent_of_their_mean_size": 12.8}}}, {"quantity": "the lowest energy of reaction, in eV", "methods_and_checks": ["Plane-wave PAW DFT in VASP 6.6.1, at Γ, in periodic amorphous cells with no surface, which a learned potential quenched or annealed and DFT relaxed. The learned potential PET-MAD searched the bonds, and r²SCAN+rVV10 repeated a few. The other methods are single points at its structures. A molecule H–Y splits across a bond M–X, to give M–Y and X–H. It reacts, with no second one to help it, and energies have no zero-point term. A top is a path's highest saddle, and its barrier counts from the lowest minimum found before it, inside the film. A lowest value is among the few bonds that DFT repeated, and a typical one is a mean over about three near the potential's median. Energies over the free gas include the strain of making room in a cell of fixed volume, which a surface would spare, and which can outweigh the bonds' own energies in a dense film or for a large molecule. At a metal, Y usually ends among several cations, of which M is only one and needn't be the nearest, so a film's different bonds can give much the same products. In a silicate X may have no second Si, so that the reaction there cuts no bridge between two Si. These reactions missed our thin check against measurements: the lowest energies of reaction were about 1.1 eV (530%) too low, the measured ones lay between our lowest and typical ones, and one of three orders was wrong. In small molecules all four functionals put such tops about 0.2 eV (15%) under CCSD(T)'s, so their agreement doesn't bound the error. A typical value is also unsure by about 0.2 eV (11 to 27%), from the choice of bonds. In films with a metal, a harder search moved values by up to 0.4 eV (about half their size), and a large molecule's typical ones by far more."], "members": [{"member": "NH₃", "r²SCAN+rVV10": -0.02, "r²SCAN": 0.3, "rev-vdW-DF2": 0.16, "PBE0-D3(BJ)": -0.08}, {"member": "H₂O", "r²SCAN+rVV10": -1.07, "r²SCAN": -0.81, "rev-vdW-DF2": -0.84, "PBE0-D3(BJ)": -0.96}, {"member": "HF", "r²SCAN+rVV10": -1.49, "r²SCAN": -1.29, "rev-vdW-DF2": -1.2, "PBE0-D3(BJ)": -1.3}], "agreement": {"margin": 0.1, "all methods": {"on_each_member's_sign": {"agree": 2, "disagree": 0, "too_close_to_tell": 1}, "on_each_pair's_order": {"agree": 3, "disagree": 0}}, "r²SCAN against r²SCAN+rVV10": {"on_each_member's_sign": {"agree": 2, "disagree": 0, "too_close_to_tell": 1}, "on_each_pair's_order": {"agree": 3, "disagree": 0}, "mean_difference": 0.26, "mean_absolute_difference_as_percent_of_the_mean_size": 30.2, "mean_absolute_difference_in_changes_between_members_as_percent_of_their_mean_size": 8.2}, "rev-vdW-DF2 against r²SCAN+rVV10": {"on_each_member's_sign": {"agree": 2, "disagree": 0, "too_close_to_tell": 1}, "on_each_pair's_order": {"agree": 3, "disagree": 0}, "mean_difference": 0.233, "mean_absolute_difference_as_percent_of_the_mean_size": 27.1, "mean_absolute_difference_in_changes_between_members_as_percent_of_their_mean_size": 7.5}, "PBE0-D3(BJ) against r²SCAN+rVV10": {"on_each_member's_sign": {"agree": 2, "disagree": 0, "too_close_to_tell": 1}, "on_each_pair's_order": {"agree": 3, "disagree": 0}, "mean_difference": 0.08, "mean_absolute_difference_as_percent_of_the_mean_size": 14.0, "mean_absolute_difference_in_changes_between_members_as_percent_of_their_mean_size": 17.0}}}, {"quantity": "a typical top over the free gas, in eV", "methods_and_checks": ["Plane-wave PAW DFT in VASP 6.6.1, at Γ, in periodic amorphous cells with no surface, which a learned potential quenched or annealed and DFT relaxed. The learned potential PET-MAD searched the bonds, and r²SCAN+rVV10 repeated a few. The other methods are single points at its structures. A molecule H–Y splits across a bond M–X, to give M–Y and X–H. It reacts, with no second one to help it, and energies have no zero-point term. A top is a path's highest saddle, and its barrier counts from the lowest minimum found before it, inside the film. A lowest value is among the few bonds that DFT repeated, and a typical one is a mean over about three near the potential's median. Energies over the free gas include the strain of making room in a cell of fixed volume, which a surface would spare, and which can outweigh the bonds' own energies in a dense film or for a large molecule. At a metal, Y usually ends among several cations, of which M is only one and needn't be the nearest, so a film's different bonds can give much the same products. In a silicate X may have no second Si, so that the reaction there cuts no bridge between two Si. These reactions missed our thin check against measurements: the lowest energies of reaction were about 1.1 eV (530%) too low, the measured ones lay between our lowest and typical ones, and one of three orders was wrong. In small molecules all four functionals put such tops about 0.2 eV (15%) under CCSD(T)'s, so their agreement doesn't bound the error. A typical value is also unsure by about 0.2 eV (11 to 27%), from the choice of bonds. In films with a metal, a harder search moved values by up to 0.4 eV (about half their size), and a large molecule's typical ones by far more."], "members": [{"member": "NH₃", "note": "It's over 3 bonds. A doubt at one of them: The path's own end is only 0.01 eV under its top, so the way on to the products' lowest form may pass higher. A doubt at one of them: With the gas taken from the path's start, the film relaxes to a form 1.03 eV over its first, so energies over the bare film may be too high by as much, and the barrier off by as much.", "r²SCAN+rVV10": 2.48, "r²SCAN": 2.8, "rev-vdW-DF2": 2.46, "PBE0-D3(BJ)": 2.41}, {"member": "H₂O", "note": "It's over 2 bonds. The potential found a path of this reaction's own at only 15 of 24 random bonds. Of the 3 typical bonds studied, the molecule splits at another bond first at 1. A doubt at one of them: The path's stretches weren't all joined by saddles' own descents, so it may have a further hump. A doubt at one of them: The path's stretches weren't all joined by saddles' own descents, so it may have a further hump.", "r²SCAN+rVV10": 1.34, "r²SCAN": 1.61, "rev-vdW-DF2": 1.43, "PBE0-D3(BJ)": 1.42}, {"member": "HF", "note": "It's over 2 bonds. The potential found a path of this reaction's own at only 13 of 24 random bonds. A doubt at one of them: The path's stretches weren't all joined by saddles' own descents, so it may have a further hump.", "r²SCAN+rVV10": 1.22, "r²SCAN": 1.42, "rev-vdW-DF2": 1.3, "PBE0-D3(BJ)": 1.41}], "agreement": {"margin": 0.1, "all methods": {"on_each_member's_sign": {"agree": 3, "disagree": 0}, "on_each_pair's_order": {"agree": 2, "disagree": 0, "too_close_to_tell": 1}}, "r²SCAN against r²SCAN+rVV10": {"on_each_member's_sign": {"agree": 3, "disagree": 0}, "on_each_pair's_order": {"agree": 3, "disagree": 0}, "mean_difference": 0.263, "mean_absolute_difference_as_percent_of_the_mean_size": 15.7, "mean_absolute_difference_in_changes_between_members_as_percent_of_their_mean_size": 9.5}, "rev-vdW-DF2 against r²SCAN+rVV10": {"on_each_member's_sign": {"agree": 3, "disagree": 0}, "on_each_pair's_order": {"agree": 3, "disagree": 0}, "mean_difference": 0.05, "mean_absolute_difference_as_percent_of_the_mean_size": 3.8, "mean_absolute_difference_in_changes_between_members_as_percent_of_their_mean_size": 8.7}, "PBE0-D3(BJ) against r²SCAN+rVV10": {"on_each_member's_sign": {"agree": 3, "disagree": 0}, "on_each_pair's_order": {"agree": 2, "disagree": 0, "too_close_to_tell": 1}, "mean_difference": 0.0667, "mean_absolute_difference_as_percent_of_the_mean_size": 6.7, "mean_absolute_difference_in_changes_between_members_as_percent_of_their_mean_size": 20.6}}}, {"quantity": "a typical barrier, in eV", "methods_and_checks": ["Plane-wave PAW DFT in VASP 6.6.1, at Γ, in periodic amorphous cells with no surface, which a learned potential quenched or annealed and DFT relaxed. The learned potential PET-MAD searched the bonds, and r²SCAN+rVV10 repeated a few. The other methods are single points at its structures. A molecule H–Y splits across a bond M–X, to give M–Y and X–H. It reacts, with no second one to help it, and energies have no zero-point term. A top is a path's highest saddle, and its barrier counts from the lowest minimum found before it, inside the film. A lowest value is among the few bonds that DFT repeated, and a typical one is a mean over about three near the potential's median. Energies over the free gas include the strain of making room in a cell of fixed volume, which a surface would spare, and which can outweigh the bonds' own energies in a dense film or for a large molecule. At a metal, Y usually ends among several cations, of which M is only one and needn't be the nearest, so a film's different bonds can give much the same products. In a silicate X may have no second Si, so that the reaction there cuts no bridge between two Si. These reactions missed our thin check against measurements: the lowest energies of reaction were about 1.1 eV (530%) too low, the measured ones lay between our lowest and typical ones, and one of three orders was wrong. In small molecules all four functionals put such tops about 0.2 eV (15%) under CCSD(T)'s, so their agreement doesn't bound the error. A typical value is also unsure by about 0.2 eV (11 to 27%), from the choice of bonds. In films with a metal, a harder search moved values by up to 0.4 eV (about half their size), and a large molecule's typical ones by far more."], "members": [{"member": "NH₃", "note": "It's over 3 bonds. A doubt at one of them: The path's own end is only 0.01 eV under its top, so the way on to the products' lowest form may pass higher. A doubt at one of them: With the gas taken from the path's start, the film relaxes to a form 1.03 eV over its first, so energies over the bare film may be too high by as much, and the barrier off by as much.", "r²SCAN+rVV10": 1.33, "r²SCAN": 1.34, "rev-vdW-DF2": 1.2, "PBE0-D3(BJ)": 1.34}, {"member": "H₂O", "note": "It's over 2 bonds. The potential found a path of this reaction's own at only 15 of 24 random bonds. Of the 3 typical bonds studied, the molecule splits at another bond first at 1. A doubt at one of them: The path's stretches weren't all joined by saddles' own descents, so it may have a further hump. A doubt at one of them: The path's stretches weren't all joined by saddles' own descents, so it may have a further hump.", "r²SCAN+rVV10": 1.07, "r²SCAN": 1.07, "rev-vdW-DF2": 1.02, "PBE0-D3(BJ)": 1.03}, {"member": "HF", "note": "It's over 2 bonds. The potential found a path of this reaction's own at only 13 of 24 random bonds. A doubt at one of them: The path's stretches weren't all joined by saddles' own descents, so it may have a further hump.", "r²SCAN+rVV10": 1.31, "r²SCAN": 1.31, "rev-vdW-DF2": 1.26, "PBE0-D3(BJ)": 1.34}], "agreement": {"margin": 0.1, "all methods": {"on_each_member's_sign": {"agree": 3, "disagree": 0}, "on_each_pair's_order": {"agree": 2, "disagree": 0, "too_close_to_tell": 1}}, "r²SCAN against r²SCAN+rVV10": {"on_each_member's_sign": {"agree": 3, "disagree": 0}, "on_each_pair's_order": {"agree": 2, "disagree": 0, "too_close_to_tell": 1}, "mean_difference": 0.00333, "mean_absolute_difference_as_percent_of_the_mean_size": 0.3, "mean_absolute_difference_in_changes_between_members_as_percent_of_their_mean_size": 3.8}, "rev-vdW-DF2 against r²SCAN+rVV10": {"on_each_member's_sign": {"agree": 3, "disagree": 0}, "on_each_pair's_order": {"agree": 2, "disagree": 0, "too_close_to_tell": 1}, "mean_difference": -0.0767, "mean_absolute_difference_as_percent_of_the_mean_size": 6.2, "mean_absolute_difference_in_changes_between_members_as_percent_of_their_mean_size": 30.8}, "PBE0-D3(BJ) against r²SCAN+rVV10": {"on_each_member's_sign": {"agree": 3, "disagree": 0}, "on_each_pair's_order": {"agree": 2, "disagree": 0, "too_close_to_tell": 1}, "mean_difference": 0.0, "mean_absolute_difference_as_percent_of_the_mean_size": 2.2, "mean_absolute_difference_in_changes_between_members_as_percent_of_their_mean_size": 26.9}}}, {"quantity": "a typical energy of reaction, in eV", "methods_and_checks": ["Plane-wave PAW DFT in VASP 6.6.1, at Γ, in periodic amorphous cells with no surface, which a learned potential quenched or annealed and DFT relaxed. The learned potential PET-MAD searched the bonds, and r²SCAN+rVV10 repeated a few. The other methods are single points at its structures. A molecule H–Y splits across a bond M–X, to give M–Y and X–H. It reacts, with no second one to help it, and energies have no zero-point term. A top is a path's highest saddle, and its barrier counts from the lowest minimum found before it, inside the film. A lowest value is among the few bonds that DFT repeated, and a typical one is a mean over about three near the potential's median. Energies over the free gas include the strain of making room in a cell of fixed volume, which a surface would spare, and which can outweigh the bonds' own energies in a dense film or for a large molecule. At a metal, Y usually ends among several cations, of which M is only one and needn't be the nearest, so a film's different bonds can give much the same products. In a silicate X may have no second Si, so that the reaction there cuts no bridge between two Si. These reactions missed our thin check against measurements: the lowest energies of reaction were about 1.1 eV (530%) too low, the measured ones lay between our lowest and typical ones, and one of three orders was wrong. In small molecules all four functionals put such tops about 0.2 eV (15%) under CCSD(T)'s, so their agreement doesn't bound the error. A typical value is also unsure by about 0.2 eV (11 to 27%), from the choice of bonds. In films with a metal, a harder search moved values by up to 0.4 eV (about half their size), and a large molecule's typical ones by far more."], "members": [{"member": "NH₃", "note": "It's over 3 bonds. A doubt at one of them: With the gas taken from the path's start, the film relaxes to a form 1.03 eV over its first, so energies over the bare film may be too high by as much, and the barrier off by as much.", "r²SCAN+rVV10": 1.29, "r²SCAN": 1.59, "rev-vdW-DF2": 1.42, "PBE0-D3(BJ)": 1.13}, {"member": "H₂O", "note": "It's over 3 bonds. The potential found a path of this reaction's own at only 15 of 24 random bonds. M and X stay bonded at 1 of them.", "r²SCAN+rVV10": 0.65, "r²SCAN": 0.92, "rev-vdW-DF2": 0.79, "PBE0-D3(BJ)": 0.73}, {"member": "HF", "note": "It's over 2 bonds. The potential found a path of this reaction's own at only 13 of 24 random bonds.", "r²SCAN+rVV10": 0.34, "r²SCAN": 0.53, "rev-vdW-DF2": 0.55, "PBE0-D3(BJ)": 0.46}], "agreement": {"margin": 0.1, "all methods": {"on_each_member's_sign": {"agree": 3, "disagree": 0}, "on_each_pair's_order": {"agree": 3, "disagree": 0}}, "r²SCAN against r²SCAN+rVV10": {"on_each_member's_sign": {"agree": 3, "disagree": 0}, "on_each_pair's_order": {"agree": 3, "disagree": 0}, "mean_difference": 0.253, "mean_absolute_difference_as_percent_of_the_mean_size": 33.3, "mean_absolute_difference_in_changes_between_members_as_percent_of_their_mean_size": 11.6}, "rev-vdW-DF2 against r²SCAN+rVV10": {"on_each_member's_sign": {"agree": 3, "disagree": 0}, "on_each_pair's_order": {"agree": 3, "disagree": 0}, "mean_difference": 0.16, "mean_absolute_difference_as_percent_of_the_mean_size": 21.1, "mean_absolute_difference_in_changes_between_members_as_percent_of_their_mean_size": 8.4}, "PBE0-D3(BJ) against r²SCAN+rVV10": {"on_each_member's_sign": {"agree": 3, "disagree": 0}, "on_each_pair's_order": {"agree": 3, "disagree": 0}, "mean_difference": 0.0133, "mean_absolute_difference_as_percent_of_the_mean_size": 15.8, "mean_absolute_difference_in_changes_between_members_as_percent_of_their_mean_size": 29.5}}}]}